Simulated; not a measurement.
{"formula": "MnCrNbO6", "space_group": "P4_2nm", "property": "orbital make-up of the electronic states", "method": {"name": "r²SCAN+U (U = 1.7 eV on Mn and 1 eV on Cr), with Löwdin's projections of the states", "program": "our DFT code", "known_error": "In our tests on eleven compounds of Cr to Ni, VASP's U, which acts on other orbitals than our DFT code's, gave the d states 1 to 9 points more of the valence edge, in one made the lowest empty state another band's, and moved the d states' centre up by up to 0.4 eV and the anion's p down by up to 0.6 in the five where those were compared, while another choice of orbitals often changes a share by 10 to 60% of itself."}, "notes": ["Our DFT code projects the states on free atoms' orbitals, made orthogonal by Löwdin's method, and our own script averages over energy, so counts and shares are approximate.", "A shell's centre is the mean energy of the middle 80% of its filled states, over all its element's atoms, and its marks are the means around their 10% and 90% points. Its count includes its share of the bonds, so a formally empty shell has one too.", "What a shell has below the lowest energy that is counted, as in the 2s bands of N, O and F, is left out, so its count can be short.", "Energies are from the valence-band top, and states are counted down to −12 eV. A shell may have gaps between its marks, so its centre is a mean and needn't be a level. Weight in a distant band can pull a mark far out, and the centre too.", "The U lowers the filled states of the shell that it acts on and raises the empty ones, so these figures depend on its size.", "The shares of the highest filled and the lowest empty state are means over any states that are degenerate with them. Those within 0.3 eV can differ, since a flatter band nearby can outweigh that state.", "The rest of the states lies in shells that aren't named, such as most elements' outer s, or in no orbital, as between the atoms. Most metals' empty p shells aren't projected on, so their neighbours' counts and shares take in part of that weight.", "The remaining notes are on the crystal's structure and ground state.", "In our tests on oxides, the gap in r²SCAN with a U missed measured ones by 0.5 eV on average, and was about as often too wide as too narrow.", "r²SCAN+U can choose the wrong magnetic order, or give one to a crystal that really has none."], "values": {"filled_shells": {"Mn 3d": {"electrons_per_atom": 4.7, "centre_eV": -4.56, "lower_mark_eV": -6.4, "upper_mark_eV": -1.9}, "Cr 3d": {"electrons_per_atom": 4.0, "centre_eV": -2.22, "lower_mark_eV": -5.4, "upper_mark_eV": -0.2}, "Nb 4d": {"electrons_per_atom": 2.5, "centre_eV": -4.58, "lower_mark_eV": -6.3, "upper_mark_eV": -2.0}, "O 2p": {"electrons_per_atom": 4.9, "centre_eV": -3.38, "lower_mark_eV": -5.9, "upper_mark_eV": -1.2}}, "shares_within_0.3_eV_of_the_valence_band_top_percent": {"Cr 3d": 49, "O 2p": 44, "Nb 4d": 3, "Mn 3d": 3, "the rest": 3}, "shares_within_0.3_eV_of_the_conduction_band_bottom_percent": {"Mn 3d": 40, "O 2p": 26, "Nb 4d": 18, "Cr 3d": 9, "the rest": 7}, "shares_of_the_highest_filled_state_percent": {"Cr 3d": 48, "O 2p": 47, "Mn 3d": 1, "Nb 4d": 1, "the rest": 3}, "shares_of_the_lowest_empty_state_percent": {"Mn 3d": 42, "O 2p": 24, "Nb 4d": 16, "Cr 3d": 10, "the rest": 8}}, "structure": {"cell": {"a": 4.575, "c": 8.883}, "sites": [["Mn", "2a", 0, 0, 0], ["Cr", "2a", 0, 0, 0.3325], ["Nb", "2a", 0, 0, 0.6636], ["O", "4c", 0.1903, 0.1903, 0.1621], ["O", "4c", 0.1929, 0.1929, 0.8381], ["O", "4c", 0.2043, 0.2043, 0.5026]], "relaxed_in": "r²SCAN+U (U = 1.7 eV on Mn and 1 eV on Cr)", "starting_structure": "a calculated one from the Alexandria database"}, "ground_state": {"method": "r²SCAN+U", "program": "our DFT code", "energy_above_hull_meV_per_atom": 10, "magnetic_order": "antiferromagnetic"}, "run_times": {"this_property": ["Our DFT code, r²SCAN+U single point with density of states (36 atoms, 4×4×4 k-mesh, 9×9×9 k-mesh for the density of states, spin-polarised): 1.9 min on 16 vCPUs (AMD EPYC)."]}}